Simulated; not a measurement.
{"formula": "Pa3PuN7", "space_group": "Cmcm", "property": "refractive index and optical absorption", "method": {"name": "r²SCAN by independent particles, moved to HSE06's gap, without excitons, local fields, phonons or spin–orbit coupling", "program": "dft", "known_error": "We have no test on magnets, and in our tests on 54 other crystals with direct gaps over 1.2 eV, it missed the refractive index measured below the gap by 3% on average."}, "notes": ["Spin–orbit coupling, which is left out, splits a partly filled f shell, and may change the gap and this spectrum markedly.", "The onsets share the error of HSE06's gap. We have no test on such magnets, and in our tests on four magnetic dioxides of actinides HSE06 missed the measured gap by 0.3 eV on average.", "The remaining notes are on the crystal's structure and ground state.", "Few compounds of Pa have been made, so a missing competing phase is likelier than usual.", "A partly filled 5f shell has several states in r²SCAN, and a calculation can end in one that is up to 0.1 eV per atom above the lowest, with another gap and another ranking of the magnetic orders.", "r²SCAN puts the filled 5f levels of plutonium too high and the empty ones too low, so the real gap may be much wider than r²SCAN's.", "r²SCAN can choose the wrong magnetic order, or give one to a crystal that really has none."], "caution": "Some of these results are doubtful; see the notes after them.", "structure": {"cell": {"a": 7.571, "b": 10.735, "c": 7.608}, "sites": [["Pa", "4a", 0, 0, 0], ["Pa", "8g", 0.2341, 0.2618, 0.25], ["Pu", "4b", 0, 0.5, 0], ["N", "4c", 0, 0.1345, 0.25], ["N", "4c", 0, 0.4054, 0.25], ["N", "4c", 0, 0.8711, 0.25], ["N", "16h", 0.2194, 0.3758, 0.5241]], "relaxed_in": "r²SCAN", "starting_structure": "a calculated one from the Alexandria database"}, "values": {"refractive_index_at_long_wavelengths": 3.15, "electronic_permittivity": 9.9, "refractive_index_at_589_nm": 3.76, "refractive_index_at_589_nm_by_polarisation": {"along a": 3.59, "along b": 3.73, "along c": 3.96}, "birefringence_at_long_wavelengths": 0.091, "birefringence_at_589_nm": 0.39, "abbe_number": null, "onset_of_direct_absorption_at_1_per_μm_eV": 2.05, "onset_above_band_gap_eV": 0.34, "onset_of_direct_absorption_at_10_per_μm_eV": 2.3, "direct_absorption_at_589_nm_per_μm": 2.4, "efficiency_of_an_ideal_solar_cell_0.5_μm_thick_by_direct_absorption_percent": 22.2}, "ground_state": {"method": "r²SCAN", "program": "dft", "energy_above_hull_meV_per_atom": 36, "magnetic_order": "antiferromagnetic"}, "notes_on_the_results": {"notes": ["Every transition is moved up by 1.15 eV, which makes the least direct gap 1.70 eV, as in HSE06. That is also its band gap.", "The transition across r²SCAN's least direct gap is forbidden or nearly so: its Kane energy 2|p|²/m is under 0.01 eV. The first transition at that point whose mean Kane energy is 1 eV or more lies 1.94 eV higher.", "Direct absorption that is under 1 per μm, but can still matter in a thick piece, begins at the least direct gap of 1.70 eV.", "Some polarisation reaches 1 per μm at 1.75 eV, and at 2.36 eV all of them do, a spread of 0.61 eV. By axis, it is first reached at 2.11 eV along a, 2.04 eV along b and 2.03 eV along c. In between, the strongest absorption falls back to 0.94 per μm, at 1.99 eV.", "Up to 9 eV, the mean ε₂, smoothed by 0.1 eV, has a peak of 12 at 4.2 eV.", "Light of 589 nm lies above the direct gap, so the index there is the real part of a complex one, which we haven't tested and which can change fast with the wavelength. The mean index rises by 0.1475 from 656 to 486 nm, for an Abbe number of 18.8, which doesn't count, since the crystal absorbs at or near those wavelengths.", "Sunlight (AM1.5G) offers 22.3 mA/cm² above the band gap of 1.70 eV, of which a film 500 nm thick on a mirror, with no reflection at its front, absorbs 17.2. With only the radiative loss of a perfect absorber with that gap, a film's efficiency would be 22.2%. That is as uncertain as the absorption near the edge.", "The shift exceeds the gap that it corrects, so the strength of the absorption near the edge is uncertain. Where that absorption is strong, the index is uncertain too, even at long wavelengths. In a magnet one shift for all transitions is crude, and those within an ion's own shell, which colour many such crystals, are missing. Its magnetic order, with its orbitals, has less symmetry than the given structure, and so adds to any difference between polarisations. Domains, or warmth, would average that part out. With Pa and Pu, spin–orbit coupling could lower the edge by anything from almost nothing to about 1.2 eV, and no value from this spectrum is corrected for that. If p, d or f levels of Pa and Pu form a band edge, spin–orbit coupling mixes them, which can brighten a weak or forbidden transition, though not one that parity forbids, and can shrink the spread between polarisations. r²SCAN misplaces the f levels of Pa and Pu, so the transitions from or to them are unreliable.", "The order of its spins splits polarisations that the given structure makes alike, so the spread of the onsets is unsure, and the birefringence may owe something to that order.", "The remaining notes are on the crystal's structure and ground state.", "The ground state's moments on plutonium are the spins alone, without the orbital moments that spin–orbit coupling brings. The real moments on plutonium, and their order, may be quite different, or they may vanish.", "In its magnetic order, a distortion strains the crystal by up to 0.7% and shifts atoms by up to 0.07 Å, which is averaged out in the structure that is given.", "The ground state's band edges weren't searched for again with spin–orbit coupling, so its gap with that may be too wide."]}, "run_times": {"this_property": ["HSE06 single point with band energies, 2 runs (44 atoms, 18 k-points, bands at 8 k-points, spin-polarised): 26 to 53 min each on 32 vCPUs (Intel Xeon).", "PBEsol+U single point, 2 runs (44 atoms, 4 k-points, spin-polarised): 94 s to 1.7 min each on 4 vCPUs (Intel Xeon).", "PBEsol+U search for the lowest filling of the orbitals (44 atoms, 4 k-points, spin-polarised, light settings): 6.2 min on 16 vCPUs (Intel Xeon).", "r²SCAN single point with independent-particle optics, 2 runs (44 atoms, 90 k-points, spin-polarised): 7.6 min (1 k-point for the optics, 248 empty bands) and 3.0 h (324 empty bands, k·p interpolation between the k-points) on 16 vCPUs (Intel Xeon).", "Together these used 95 vCPU-hours."]}}